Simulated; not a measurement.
{"material": "amorphous Ta₇₄Si₁₈Ge₈ oxide", "family": "optical oxide films and glasses", "design": {"base": "Ta", "second": "Ge", "second_percent": 8, "third": "Si", "third_percent": 18, "fourth": null, "fourth_percent": 0}, "nominal_atomic_percent": {"Ge": 2.37, "O": 70.33, "Si": 5.34, "Ta": 21.96}, "method": "One cell of this glass, which learned potentials quenched from the melt and DFT then relaxed. One cell's values scatter about the glass's. Springs kept the hot anions from pairing. So fast a quench leaves more disorder than a real glass has, and the composition may really crystallise or unmix. VASP then calculated the cells in r²SCAN+rVV10 at one k-point, without spin. A learned potential proposes how the ions follow a strain or a field, and directions in which it slides are pinned. That can leave one cell's modulus a fifth too high. The moduli are Voigt's averages, an upper bound. Neighbours are counted within 1.32 times the cation's usual distance to its three nearest anions, and their means are over the cations. The mean bond length averages each kind of bond's median. The formation energy is from the elements' crystals and molecules, with no correction. The electrons' responses are plain r²SCAN's. The spectrum is of independent electrons on a finer mesh, with the empty bands raised by HSE06's shift. Tauc's line is fitted where α is 30,000 to 200,000 per cm, and no gap is given where it ends well below the cells' lowest transitions. The index is at 633 nm, from ε∞ in a finite field, with that spectrum's dispersion.", "check_against_measurements": {"summary": "Against measurements on dense films and bulk glasses of oxides and oxynitrides, this method's mean error, and its root-mean-square error in a change, were: density 1% low and 5% (45 cases); Young's modulus 18% low and 21% (29 cases); index 1% high and 3% (34 cases); dielectric constant κ 3% low and 37% (76 cases); Tauc gap 13% low and 23% (31 cases, and 1 with no value). Over amorphous materials of all sorts, they were 1% high and 2% for 50 bond lengths, and 1% high and 13% for 53 coordination numbers. No formation energy or thermal conductivity was compared.", "properties": {"density": {"bar": "met", "least_change_taken_as_resolved": "12%"}, "Young's modulus": {"bar": "missed, with an error in a change of 21% (23% among films), against a bar of 11% and 64% for predicting no change", "least_change_taken_as_resolved": "26%"}, "refractive index": {"bar": "missed, with an error in a change of 4.1% among films, against a bar of 3.5% and 19% for predicting no change", "least_change_taken_as_resolved": "7%"}, "dielectric constant κ": {"bar": "missed, with an error in a change of 37% (45% among films), against a bar of 15% and 90% for predicting no change", "least_change_taken_as_resolved": "57%"}, "Tauc gap": {"bar": "missed, with an error in a change of 23%, against a bar of 9% and 39% for predicting no change", "least_change_taken_as_resolved": "26%"}, "mean bond length": {"bar": "missed, with an error in a change of 2.7% among films, against a bar of 2% and 22% for predicting no change", "least_change_taken_as_resolved": "4%"}, "mean coordination number": {"bar": "missed, with an error in a change of 13% (15% among films), against a bar of 10% and 69% for predicting no change", "least_change_taken_as_resolved": "17%"}}}, "atoms_in_the_cell": {"Ge": 3, "O": 71, "Si": 5, "Ta": 22}, "density_g_per_cm3": 6.701, "youngs_modulus_gpa": 105.013, "mean_coordination": 5.433, "mean_bond_length_angstrom": 1.909, "formation_energy_ev_per_atom": -2.895, "static_dielectric_constant": 14.952, "refractive_index": 2.012, "tauc_gap_ev": 4.721, "bulk_modulus_gpa": 72.025, "shear_modulus_gpa": 41.772, "electronic_dielectric_constant": 3.898, "hse06_gap_between_levels_at_gamma_ev": 4.648, "failures": [], "structure_from_the_learned_potential": {"cubic_cell_side_angstrom": 11.175, "positions_angstrom": {"Ge": [[3.412, 1.251, 7.619], [2.189, 11.14, 3.995], [10.479, 8.129, 1.352]], "O": [[1.62, 6.505, 3.421], [10.435, 4.61, 2.216], [4.051, 8.965, 7.33], [9.219, 3.253, 0.407], [0.1, 2.058, 1.601], [9.764, 11.085, 8.583], [7.294, 8.297, 2.834], [7.423, 6.292, 7.929], [0.719, 5.182, 6.52], [0.232, 10.814, 6.49], [4.985, 7.944, 9.362], [2.286, 0.794, 0.359], [9.872, 3.662, 4.637], [1.931, 0.578, 8.218], [6.392, 4.25, 4.985], [4.981, 2.149, 4.909], [7.065, 10.267, 9.534], [6.2, 4.028, 9.146], [4.855, 0.213, 7.676], [6.977, 2.074, 0.168], [2.371, 8.006, 10.393], [4.932, 3.837, 0.207], [3.137, 6.955, 6.479], [0.142, 6.396, 8.784], [2.186, 1.685, 3.691], [4.099, 2.375, 8.771], [9.95, 1.541, 6.344], [1.402, 3.969, 4.352], [10.405, 1.463, 3.782], [1.431, 8.829, 7.953], [8.842, 4.034, 6.979], [8.95, 0.558, 10.934], [10.044, 7.795, 3.068], [5.898, 7.015, 0.541], [1.643, 3.944, 1.777], [7.708, 2.147, 5.55], [2.873, 2.303, 6.312], [10.979, 9.455, 10.124], [8.837, 8.464, 8.775], [5.809, 6.728, 5.765], [8.953, 10.026, 4.528], [0.203, 1.441, 9.943], [6.857, 4.523, 1.793], [3.517, 4.857, 5.136], [8.96, 5.25, 9.878], [4.395, 10.388, 10.305], [2.479, 4.434, 8.529], [10.991, 6.861, 0.199], [4.623, 5.552, 8.158], [0.595, 10.408, 3.947], [5.503, 6.162, 3.254], [8.472, 2.642, 9.199], [3.131, 8.45, 4.316], [3.88, 8.829, 1.201], [6.809, 2.236, 3.135], [6.494, 8.623, 7.51], [4.179, 3.563, 2.645], [2.955, 10.392, 2.624], [0.277, 4.188, 10.424], [2.742, 3.35, 10.842], [1.006, 7.717, 5.598], [3.311, 6.482, 1.613], [2.773, 10.673, 5.582], [0.961, 8.684, 1.772], [9.217, 9.112, 0.62], [8.671, 6.293, 1.163], [3.598, 5.672, 10.583], [4.877, 1.051, 1.433], [7.854, 6.228, 4.097], [0.118, 2.885, 7.893], [8.61, 7.877, 6.106]], "Si": [[6.49, 2.668, 4.648], [6.339, 5.788, 4.579], [7.956, 7.812, 7.594], [9.134, 2.903, 5.853], [8.482, 2.088, 10.715]], "Ta": [[0.715, 4.6, 8.359], [5.412, 9.926, 8.744], [0.012, 3.221, 3.229], [8.591, 8.131, 4.162], [2.524, 8.044, 2.62], [0.759, 8.025, 9.494], [6.957, 6.478, 1.962], [0.024, 0.955, 7.978], [9.042, 10.031, 10.041], [4.273, 4.085, 9.457], [1.079, 2.37, 0.073], [3.297, 3.05, 4.629], [3.269, 4.533, 1.22], [9.957, 5.033, 0.389], [7.917, 4.452, 8.59], [4.135, 7.452, 11.005], [6.002, 2.853, 1.527], [10.358, 0.03, 4.936], [1.853, 5.936, 5.227], [4.92, 7.153, 7.35], [2.35, 8.86, 6.253], [3.716, 10.958, 0.87]]}}, "structure_relaxed_by_dft": {"cubic_cell_side_angstrom": 11.07, "positions_angstrom": {"Ge": [[3.374, 1.111, 7.228], [2.238, 0.091, 3.963], [10.244, 7.845, 1.387]], "O": [[1.542, 6.5, 3.321], [10.31, 4.487, 2.246], [3.894, 9.033, 7.216], [9.139, 3.068, 0.521], [0.169, 1.957, 1.577], [9.738, 10.837, 8.496], [7.238, 8.252, 2.879], [7.408, 6.106, 7.81], [0.555, 5.15, 6.333], [0.379, 10.461, 6.431], [4.868, 7.92, 9.182], [2.517, 1.059, 0.353], [9.906, 3.537, 4.679], [2.047, 0.329, 8.081], [6.296, 4.321, 5.163], [4.958, 2.189, 4.9], [7.038, 10.202, 9.399], [6.052, 3.824, 8.935], [4.95, 0.315, 7.513], [6.909, 1.944, 0.158], [2.342, 7.597, 10.271], [4.702, 3.389, 0.155], [2.922, 7.008, 6.43], [10.85, 6.246, 8.66], [2.1, 1.801, 3.579], [3.791, 2.4, 8.437], [9.953, 1.385, 6.333], [1.433, 4.044, 4.249], [10.32, 1.361, 3.743], [1.349, 8.548, 7.966], [9.068, 3.939, 7.111], [8.939, 0.454, 10.889], [10.025, 7.716, 3.185], [5.989, 7.286, 0.532], [1.652, 3.888, 1.682], [7.673, 2.222, 5.645], [2.729, 2.346, 6.133], [10.9, 9.243, 10.098], [8.699, 8.251, 8.8], [5.678, 6.858, 5.626], [8.828, 9.951, 4.54], [0.306, 1.281, 9.869], [6.752, 4.598, 1.427], [3.473, 4.964, 5.077], [8.488, 5.13, 10.071], [4.417, 10.338, 10.199], [2.311, 4.744, 8.429], [10.914, 6.649, 0.185], [4.568, 5.512, 7.954], [0.717, 10.27, 3.973], [5.481, 6.066, 3.168], [8.442, 2.541, 9.153], [2.913, 8.511, 4.312], [3.81, 8.818, 1.172], [6.856, 2.533, 3.176], [6.419, 8.514, 7.431], [4.193, 3.577, 2.623], [2.885, 10.384, 2.549], [0.071, 4.079, 10.25], [2.55, 3.633, 10.558], [0.81, 7.737, 5.525], [3.275, 6.469, 1.556], [2.893, 10.827, 5.573], [0.85, 8.568, 1.688], [9.073, 8.938, 0.644], [8.775, 6.387, 1.332], [4.096, 5.576, 10.568], [5.022, 0.951, 1.638], [7.794, 6.144, 4.085], [0.378, 2.695, 7.797], [8.592, 7.776, 6.128]], "Si": [[6.462, 2.763, 4.721], [6.256, 5.8, 4.568], [7.856, 7.657, 7.567], [9.178, 2.826, 5.924], [8.429, 1.953, 10.654]], "Ta": [[0.547, 4.552, 8.135], [5.391, 9.893, 8.593], [0.084, 3.12, 3.207], [8.533, 8.034, 4.213], [2.424, 8.064, 2.562], [0.644, 7.723, 9.499], [6.922, 6.496, 1.915], [0.158, 0.791, 7.965], [8.963, 9.838, 9.977], [4.103, 4.031, 9.207], [1.102, 2.388, 0.048], [3.288, 3.175, 4.529], [3.303, 4.514, 1.15], [9.793, 4.867, 0.413], [7.787, 4.324, 8.558], [4.162, 7.444, 10.889], [5.985, 2.822, 1.49], [10.3, 11.02, 4.908], [1.738, 6.005, 5.138], [4.699, 7.185, 7.202], [2.056, 8.975, 6.246], [3.801, 10.92, 0.879]]}}, "run_times": ["melt and quench on the learned potential PET-MAD-S 1.6, 6 runs (98 to 101 atoms): 3,898 to 4,837 s each on 4 vCPUs (Intel Xeon).", "r²SCAN+rVV10 relaxation in VASP, 6 runs (98 to 101 atoms): 485 to 3,050 s each on 16 vCPUs (AMD EPYC, Intel Xeon).", "r²SCAN response to a field in VASP, 4 runs (98 to 101 atoms): 1,373 to 2,951 s each on 16 vCPUs (AMD EPYC, Intel Xeon).", "r²SCAN+rVV10 force constants in VASP, 4 runs (98 to 101 atoms): 899 to 1,540 s each on 16 vCPUs (AMD EPYC, Intel Xeon).", "r²SCAN+rVV10 elastic constants in VASP, 6 runs (98 to 101 atoms): 1,493 to 2,373 s each on 16 vCPUs (AMD EPYC, Intel Xeon).", "HSE06 levels in VASP, 4 runs (98 to 101 atoms): 208 to 309 s each on 16 vCPUs (AMD EPYC, Intel Xeon).", "r²SCAN optical spectrum in VASP, 4 runs (98 to 101 atoms): 509 to 730 s each on 16 vCPUs (AMD EPYC, Intel Xeon)."]}